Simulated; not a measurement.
{"formula": "CsMnNpS3", "space_group": "P2_1/m", "property": "effective masses", "method": {"name": "r²SCAN+rVV10 without spin–orbit coupling or phonons, as the bare bands' conductivity masses, averaged over each edge's carriers at 300 K", "program": "The DFT code and BoltzTraP2 26.3.1", "known_error": "We have no test on magnets or on f bands, whose masses depend strongly on the functional."}, "notes": ["A carrier's mass is the harmonic mean over directions.", "The distance to the next band is the least at one k-point, among the states within 0.1 eV of the edge.", "The moments are held in their order, which a real crystal may have lost at 300 K. Another order, even of nearly the same energy, can halve or double a heavy mass.", "Values are capped at 50 mₑ. A heavier mass is only rough, and the interpolation's noise can make it far too light.", "In reality an actinide's 5f bands are much changed by spin–orbit coupling and by correlation, which are left out, so the figures for any edge that is made of them are only a rough guide.", "Coordinates of k are in the reciprocal axes of the conventional cell.", "The remaining notes are on the crystal's structure and ground state.", "A partly filled 5f shell has several states in r²SCAN, and a calculation can end in one that is up to 0.1 eV per atom above the lowest, with another gap and another ranking of the magnetic orders.", "The ground state's moments on neptunium are the spins alone, without the orbital moments that spin–orbit coupling brings. The real moments on neptunium, and their order, may be quite different, or they may vanish.", "r²SCAN puts the filled 5f levels of neptunium too high and the empty ones too low, so the real gap may be much wider than r²SCAN's.", "With spin–orbit coupling a gap in r²SCAN+rVV10 is usually too narrow, so it needn't be nearer the real one than the gap without.", "r²SCAN+rVV10 can choose the wrong magnetic order, or give one to a crystal that really has none."], "caution": "Some of these results are doubtful; see the notes after them.", "values": {"electron_mass_mₑ": 1.8, "electron_masses_by_direction_mₑ": {"along [101]": 0.95, "along b": 2.3, "at 2° from [10−1]": 5.1}, "electron_density_of_states_mass_mₑ": 1.9, "effective_density_of_conduction_states_at_300_K_per_cm3": 6.6e+19, "conduction_bottom_at": "zone-boundary point k = (0, 0.5, 0)", "distance_to_the_next_conduction_band_of_its_spin_eV": 0.14, "hole_mass_mₑ": 0.86, "hole_masses_by_direction_mₑ": {"along b": 0.29, "along a": 18, "normal to the ab plane": "over 50"}, "hole_density_of_states_mass_mₑ": 3.5, "effective_density_of_valence_states_at_300_K_per_cm3": 1.6e+20, "valence_top_at": "Γ", "distance_to_the_next_valence_band_of_its_spin_eV": 0.41}, "structure": {"cell": {"a": 9.371, "b": 4.113, "c": 9.735, "beta": 109.25}, "sites": [["Cs", "2e", 0.2073, 0.25, 0.2376], ["Mn", "2e", 0.0788, 0.25, 0.602], ["Np", "2e", 0.6692, 0.25, 0.1462], ["S", "2e", 0.126, 0.25, 0.8532], ["S", "2e", 0.53, 0.25, 0.8485], ["S", "2e", 0.8179, 0.25, 0.4605]], "relaxed_in": "r²SCAN+rVV10", "starting_structure": "a calculated one from the Alexandria database"}, "ground_state": {"method": "r²SCAN+rVV10", "program": "dft", "energy_above_hull_meV_per_atom": 28, "magnetic_order": "antiferromagnetic"}, "notes_on_the_results": {"notes": ["Holes, whose edge lies at Γ: 0.29 mₑ along b, 17.9 along a and 23000 normal to the ab plane, with a harmonic mean of 0.86. Their density-of-states mass, with all bands and valleys, is 3.47 mₑ. At the edge's own wavevector, the next band of its spin lies 0.50 eV lower. Among the states within 0.1 eV of the edge, that vertical distance falls to about 0.41 eV.", "The gap of these bands, 0.65 eV, is well under HSE06's, 1.63, so a light band's mass is probably too light."]}, "run_times": {"this_property": ["r²SCAN+rVV10 single point with band energies, 7 runs (12 atoms, 120 k-points, spin-polarised): from 71 s (bands at 48 k-points) to 6.5 min (bands at 320 k-points) on 16 vCPUs, summing to 26 min.", "BoltzTraP2, band interpolation and Boltzmann transport (12 atoms, 8 bands, 749 irreducible k-points): 32 s on 4 vCPUs (AMD EPYC).", "Together these used 7.0 vCPU-hours."]}}